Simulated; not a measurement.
{"formula": "CaAuIn6", "space_group": "P4/mmm", "property": "electric field gradients and quadrupole couplings", "method": {"name": "r²SCAN", "program": "dft", "known_error": "In our tests on 74 crystals, 83 quadrupole couplings of various elements lay typically 10% from the measured ones, and within 25% four times in five, though small ones can be far off."}, "notes": ["Spin–orbit coupling is left out, which can move the gradients at and beside Au and In. In our tests it moved some heavy elements' by next to nothing, and Bi's in Bi₂Se₃ by over half."], "caution": "Some of these results are doubtful; see the notes after them.", "values": {"sites": null}, "structure": {"cell": {"a": 4.706, "c": 9.501}, "sites": [["Ca", "1a", 0, 0, 0], ["Au", "1b", 0, 0, 0.5], ["In", "2h", 0.5, 0.5, 0.1447], ["In", "4i", 0, 0.5, 0.33]], "relaxed_in": "r²SCAN", "starting_structure": "a calculated one from the Alexandria database"}, "ground_state": {"method": "r²SCAN", "program": "dft", "energy_above_hull_meV_per_atom": 52, "magnetic_order": "none"}, "notes_on_the_results": {"notes": ["The gradients are for atoms at rest. Vzz is the tensor's principal value of largest size, in 10²¹ V/m², and η its asymmetry. C_Q is the size of eQVzz/h, for ¹⁹⁷Au, which has spin 3/2 and Q = +547 mb (Stone, IAEA, INDC(NDS)-0833, 2021). A site's number counts its element's sites in the structure's order. None is given as a value, since a gradient at Au didn't settle.", "The gradient at Au didn't settle, since its Vzz of about +0.03 changes by 0.75 on a coarser mesh of k-points.", "Vzz at other sites: Ca +1.07, In1 −1.78, In2 +4.90.", "At another element's site that isn't called unsure, a coarser mesh of k-points may change the gradient by up to a quarter, or by 0.04 × 10²¹ V/m² where it is small."]}, "run_times": {"this_property": ["r²SCAN single point with electric field gradients (8 atoms, 1,960 k-points, 800 eV cutoff): 52 s on 16 vCPUs (AMD EPYC).", "r²SCAN single point with electric field gradients (8 atoms, 968 k-points, 800 eV cutoff): 63 s on 4 vCPUs (AMD EPYC).", "Together these used 18 vCPU-minutes."]}}